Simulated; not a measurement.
{"formula": "Zr6ZnBi", "space_group": "Pm-3", "property": "plasma frequency and Fermi velocity", "method": {"name": "r²SCAN", "program": "The DFT code and BoltzTraP2 26.3.1", "known_error": "In our tests on 28 metals, its plasma frequencies missed the measured ones by 13% in the median and were mostly too high, most of all in the magnets Fe and FeSn, at 1.7 and 2.6 times the measured."}, "notes": ["BoltzTraP2 interpolated the bands from 195 irreducible k-points. The sums over the Fermi surface are at 300 K, without spin–orbit coupling. The plasma frequency is Drude's, unscreened. All electrons are taken to have one mean free path λ, which isn't calculated. Correlations that make electrons heavier are left out.", "These are the figures of the magnetic order that is given, and can change much with that order."], "caution": "The crystal's structure or ground state is in some doubt; see the notes after the results.", "values": {"plasma_frequency_eV": 3.28, "rms_fermi_velocity_1e5_m_per_s": 3.14, "resistivity_times_mean_free_path_1e-16_ohm_m2": 15.3, "spin_polarisation_of_current_percent": 25}, "structure": {"cell": {"a": 5.603}, "sites": [["Zr", "6f", 0.2426, 0, 0.5], ["Zn", "1a", 0, 0, 0], ["Bi", "1b", 0.5, 0.5, 0.5]], "relaxed_in": "r²SCAN", "starting_structure": "a calculated one from the Alexandria database"}, "ground_state": {"method": "r²SCAN", "program": "dft", "energy_above_hull_meV_per_atom": 92, "magnetic_order": "ferromagnetic", "kind_of_order_is_decided_in_this_method": false}, "notes_on_the_results": {"notes": ["The mean plasma frequency is 2.60 eV for the majority spin and 2.00 eV for the minority spin, which add in squares. In these sums the two spins have 0.62 and 0.30 states per eV and atom, with root-mean-square velocities of 3.01 and 3.37 × 10⁵ m/s. With one relaxation time, the current's spin polarisation is 25%, in favour of the majority spin.", "The remaining notes are on the crystal's structure and ground state.", "The magnetic order is undecided, since a rougher run with opposed spins, which are slight within the atomic spheres, ended near or below parallel spins and wasn't followed up. DFT often gives a metal weak moments that the real one lacks, so this one's may not be real."]}, "run_times": {"this_property": ["r²SCAN single point with band energies, 5 runs (8 atoms, 500 k-points, spin-polarised): from 10 s (bands at 35 k-points) to 29 s (bands at 320 k-points) on 16 vCPUs (AMD EPYC), summing to 86 s.", "BoltzTraP2, band interpolation and Boltzmann transport, 3 runs (8 atoms, 16 bands): from 5 s (35 irreducible k-points) to 5 s (195 irreducible k-points) on 4 vCPUs (Intel Xeon), summing to 15 s.", "Together these used 24 vCPU-minutes."]}}